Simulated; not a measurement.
{"formula": "MnGaIBr4", "space_group": "P-1", "property": "magnetic ground state among collinear orders", "method": {"name": "r²SCAN+U+rVV10 (U = 1.7 eV on Mn)", "program": "dft", "known_error": "On oxides and halides with a U in our tests, it told rightly whether a magnet has a net moment or is an antiferromagnet in 158 of 184, missed measured ordered moments by 0.3 μB on average, and gave an order to 10 of 11 that really have none. Its competing phases and elements may have used any of our builds. Put on one zero, their energies agreed within 0.13 meV per atom in nine of ten, but about one magnetic run in fifty ended in another state."}, "notes": ["The moments are spins alone, and a site's is that within a sphere whose radius is about 0.4 of its atom's shortest bond.", "The values with spin–orbit coupling rest on a further run, with no atom moved and the spins started along c. All the others leave it out.", "In our tests on five chlorides and bromides, the gap in r²SCAN with a U was up to 1.5 eV too narrow."], "caution": "Some of these results are doubtful; see the notes after them.", "structure": {"cell": {"a": 7.045, "b": 7.196, "c": 10.104, "alpha": 77.46, "beta": 72.74, "gamma": 68.27}, "sites": [["Mn", "2i", 0.0502, 0.0473, 0.3034], ["Ga", "2i", 0.3594, 0.8493, 0.8655], ["I", "2i", 0.2424, 0.735, 0.4831], ["Br", "2i", 0.138, 0.661, 0.8829], ["Br", "2i", 0.1926, 0.1558, 0.7451], ["Br", "2i", 0.2997, 0.291, 0.2691], ["Br", "2i", 0.3738, 0.8222, 0.0984]], "relaxed_in": "r²SCAN+U+rVV10 (U = 1.7 eV on Mn)", "starting_structure": "a calculated one from the Alexandria database"}, "values": {"magnetic_order": "antiferromagnetic", "kind_of_order_is_decided_in_this_method": true, "net_moment_μB_per_formula_unit": 0.0, "site_moments_μB": {"Mn": [4.56, -4.56]}, "with_spin_orbit": {"sizes_of_spin_moments_μB": {"Mn": 4.56}}, "without_it_on_the_same_k_points": {"sizes_of_spin_moments_μB": {"Mn": 4.56}}, "list_of_orders": [{"order": "spins opposed in all of the Mn–Mn pairs at 3.78 Å, all at 6.58 Å, none at 7.04 Å and all at 7.20 Å", "energy_meV_per_magnetic_atom": -4.3}, {"order": "the ground state's order (spins opposed in all of the Mn–Mn pairs at 3.78 Å, none at 6.58 Å, all at 7.04 Å and none at 7.20 Å)", "energy_meV_per_magnetic_atom": -4.1}, {"order": "spins opposed in all of the Mn–Mn pairs at 3.78 Å, all at 6.58 Å, all at 7.04 Å and none at 7.20 Å", "energy_meV_per_magnetic_atom": -4.1}, {"order": "spins opposed in all of the Mn–Mn pairs at 3.78 Å, all at 6.58 Å, none at 7.04 Å and none at 7.20 Å", "energy_meV_per_magnetic_atom": -4.0}, {"order": "parallel spins", "energy_meV_per_magnetic_atom": 0}]}, "ground_state": {"method": "r²SCAN+U+rVV10", "program": "dft", "energy_above_hull_meV_per_atom": 33}, "notes_on_the_results": {"notes": ["By their coarse meshes of k-points, the list's energies can be several meV off.", "The crystal's relaxation began in space group C2/m with 14 atoms in the primitive cell, and didn't keep that symmetry.", "Spins are opposed in all of the Mn–Mn pairs at 3.78 Å. The spins form (1 0 −1) layers 2.4 Å apart, two up and two down.", "This is the lowest state found from 30 collinear starts. The list's distances and energies, per Mn, are from rougher runs with fewer k-points, on one structure close to the final one. With the two compared states relaxed and with the full k-points, this state lies 3.4 meV per Mn below parallel spins. The order that is lowest in the list has no final run to set against this one, so the pattern of the opposed spins is in doubt. The list leaves out further states, from −4.0 up.", "Parallel spins gain 490 meV per Mn by a distortion that changes the crystal's symmetry, to which an opposed order led, and the comparison allows for that."]}}